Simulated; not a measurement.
{"property": "formation energy and charge levels of a defect in a 2D semiconductor or insulator", "host": "monolayer WSe₂ (2H)", "formula": "WSe2", "defect": "Ga on a site of W", "symbol": "Ga_W", "series": ["Atoms on a site of W, in monolayer WSe₂, with what is put in changing", "Monolayers with Ga on the site of a cation, with the host changing"], "method": "Plane-wave PAW DFT in our DFT code, on a free-standing monolayer that repeats only in its plane, with no symmetry and no vibrations. r²SCAN+rVV10 made 81 rough relaxations in a cell of 48 sites at one k-point, from different sites, remade bonds, random moves and net spins, and from the lowest neutral shapes among 120 relaxations in the learned potential PET-MAD and in another. r²SCAN+rVV10 relaxed the lowest few at each charge in the main cell of 108 sites at Γ, and HSE06, which has no dispersion here, relaxed the lowest few of those, and each charge's shape at the next. r²SCAN+rVV10 also tried HSE06's lowest. rev-vdW-DF2 relaxed only r²SCAN+rVV10's lowest, or failing that HSE06's. Each of these three functionals has its own lattice, which is held. Forces were brought under 0.025 eV/Å. The charges from −2 to +2 were tried. The screened hybrid is a single point on HSE06's structure. It is r²SCAN with a share of exact exchange that follows the sheet's calculated screening, from 6% at short range to 100% at long range. Spin–orbit coupling is only in the values that name it, which are single points with any moment along the normal. Each listed charge's lowest state in the main cell was tested by our DFT code's search for lower electronic states. A charged cell is corrected to a lone defect by our own form of the dielectric-slab correction (after Komsa and others, Phys. Rev. X 4, 031044), with r²SCAN+rVV10's static polarisabilities and the far atoms' potentials.", "lab_check_and_known_error": "This kind missed its lab check for levels, sites and ionisation energies, and passed it for the type of doping. The levels were measured by tunnelling in Mo and W dichalcogenides on substrates, while these sheets are free, and are themselves uncertain by 0.1 to 0.35 eV. With spin–orbit shifts added, HSE06's one-electron levels missed 21 measured depths by 0.30 eV on average (14% of the gap, against a mark of 10%), mostly by being shallower, and ordered 87% of clearly different pairs rightly. Its charge transition levels missed 12 by 0.29 eV (15%), the screened hybrid's by 0.27 (14%), and both ordered only 55% rightly. HSE06 had the measured type of doping in 24 of 26 cases, and the site, shape or spin in 10 of 14, some of them measured on thicker crystals, and two hosts' ionisation energies missed by 3% on average. Before doubtful measurements were set aside those were 25 of 29, 10 of 15 and, for three hosts, 6%. No formation energy was checked against a measurement. In r²SCAN+rVV10, and mostly in Mo and W dichalcogenides, a cell about twice as large moved formation energies and levels by 0.02 eV on average (under 1% of the mean energy or gap), though a shallow carrier's can move by 0.2. In that functional VASP repeated 49 formation energies to 0.02 eV on average (0.7% of their mean size), and 99 levels to under 0.01 eV (0.3% of the gap). In 59 cases from across this kind, a search with three times the starts found an HSE06 state that was over 0.1 eV lower (4% of a typical gap) at 10 of 195 charges, by up to 0.85 eV, though at none in a Mo or W dichalcogenide.", "definitions": "A defect counts as named while its guests stay near their sites and no other atom leaves its own by most of a bond. Other defects of the same atoms, such as swaps, weren't searched in full. Charge transition levels are thermodynamic, between the lowest shapes and spins found at each charge, and include the weakly screened energy of charging a sheet in vacuum. Of the band gaps, only the screened hybrid's and G₀W₀'s have that energy too, so a level just beyond another method's edge (a negative depth) can be inside a free sheet's gap. The screened hybrid's depths can be a few tenths of an eV too large, as its gap is mostly wider than G₀W₀'s and lacks spin–orbit coupling. A substrate or a dielectric would narrow the gap, and make donors and acceptors shallower. A carrier spreads over the cell if its mean weight on the outer half of the atoms is over 60% of that on all. A charge that is only such a carrier isn't counted, and a method that doesn't hold a charge has no value for its levels. A defect that is positive at mid-gap acts as a donor, and one that is negative as an acceptor, while a neutral one may still be a deep trap. There two charges are given where a level lies within 0.1 eV, and a neutral defect's spread carrier counts as given up. The screening length is 2π times the in-plane polarisability. One-electron levels are Kohn–Sham eigenvalues above that method's valence band, aligned by the far atoms with no charge correction. They're among the ten bands on either side of the last filled one, less those that spread over the cell. Without spin or spin–orbit coupling each holds two electrons. HSE06's solid reservoirs have r²SCAN+rVV10's cells, which are scaled to its own minimum unless they hold layers, chains or molecules. In a limit that is rich in one of the host's elements, the monolayer sets the other's, and no further compound is considered. A method in which the monolayer is unstable against its elements has no such limits. Heights count from the bent sheet, and nearest atoms are in Å from the defect's middle, with z along the normal. Moments are Hirshfeld's. A small v is a vacancy.", "notes": ["Ga_W(+1) has another spin within 0.05 eV in HSE06, so its spin is undecided.", "Ga_W(0) has another spin within 0.05 eV in HSE06, so its spin is undecided.", "Ga_W(-1) has another spin within 0.05 eV in HSE06, so its spin is undecided.", "In r²SCAN+rVV10 the level to the charge +2 lies well inside the valence band, and isn't listed.", "In HSE06 the charge +1 is stable over less than 0.15 eV, which is within the method's error.", "In HSE06 the charge -2 is stable over less than 0.15 eV, which is within the method's error."], "host_values": {"lattice_constants_Å": {"HSE06": [3.287], "r²SCAN+rVV10": [3.299], "rev-vdW-DF2": [3.304]}, "bonds_in_HSE06_Å": {"W–Se": [2.52]}, "band_gap_eV": {"HSE06": 2.08, "screened hybrid": 2.58, "r²SCAN+rVV10": 1.7, "rev-vdW-DF2": 1.6, "r²SCAN+rVV10 with spin–orbit coupling": 1.41, "G₀W₀ from r²SCAN, on HSE06's structure": 2.35}, "valence_band_from_the_vacuum_eV": {"HSE06": -5.47, "screened hybrid": -5.77, "r²SCAN+rVV10": -5.34, "rev-vdW-DF2": -5.31, "r²SCAN+rVV10 with spin–orbit coupling": -5.09}, "static_screening_length_in_r²SCAN+rVV10_Å": 44.1, "formation_energy_eV_per_formula_unit": {"HSE06": -1.94, "r²SCAN+rVV10": -1.62, "rev-vdW-DF2": -1.48}}, "formation_energy_when_neutral_eV": {"from solid Ga (Cmce) and bcc W": {"HSE06": 3.89, "r²SCAN+rVV10": 3.6, "rev-vdW-DF2": 3.71}, "on the two limits": "They are lower bounds, since a guest's own compounds with the host's elements may form first, which can raise them by several eV.", "W-rich, with Ga from solid Ga (Cmce)": {"HSE06": 3.89, "r²SCAN+rVV10": 3.6, "rev-vdW-DF2": 3.71}, "Se-rich, with Ga from solid Ga (Cmce)": {"HSE06": 1.95, "r²SCAN+rVV10": 1.98, "rev-vdW-DF2": 2.23}}, "charge_with_the_Fermi_level_at_mid_gap": {"HSE06": "0", "screened hybrid": "0", "r²SCAN+rVV10": "0", "rev-vdW-DF2": "0 or -1"}, "charges_stable_within_the_gap": {"HSE06": [1, 0, -1, -2], "screened hybrid": [1, 0, -1, -2]}, "charge_transition_levels": [{"transition": "(+1/0)", "from_the_vacuum_eV": {"HSE06": -5.45, "screened hybrid": -5.46, "r²SCAN+rVV10": -5.42, "rev-vdW-DF2": -5.37, "r²SCAN+rVV10 with spin–orbit coupling": -5.29}, "above_the_valence_band_eV": {"HSE06": 0.02, "screened hybrid": 0.31, "r²SCAN+rVV10": -0.08, "rev-vdW-DF2": -0.05, "r²SCAN+rVV10 with spin–orbit coupling": -0.2}, "below_the_conduction_band_eV": {"HSE06": 2.05, "screened hybrid": 2.27, "r²SCAN+rVV10": 1.78, "rev-vdW-DF2": 1.65, "r²SCAN+rVV10 with spin–orbit coupling": 1.61}}, {"transition": "(0/-1)", "from_the_vacuum_eV": {"HSE06": -4.31, "screened hybrid": -4.33, "r²SCAN+rVV10": -4.35, "rev-vdW-DF2": -4.46, "r²SCAN+rVV10 with spin–orbit coupling": -4.34}, "above_the_valence_band_eV": {"HSE06": 1.16, "screened hybrid": 1.44, "r²SCAN+rVV10": 1.0, "rev-vdW-DF2": 0.85, "r²SCAN+rVV10 with spin–orbit coupling": 0.75}, "below_the_conduction_band_eV": {"HSE06": 0.92, "screened hybrid": 1.14, "r²SCAN+rVV10": 0.71, "rev-vdW-DF2": 0.75, "r²SCAN+rVV10 with spin–orbit coupling": 0.66}}, {"transition": "(-1/-2)", "from_the_vacuum_eV": {"HSE06": -3.48, "screened hybrid": -3.51, "r²SCAN+rVV10": -3.55, "rev-vdW-DF2": -3.62, "r²SCAN+rVV10 with spin–orbit coupling": -3.53}, "above_the_valence_band_eV": {"HSE06": 1.99, "screened hybrid": 2.26, "r²SCAN+rVV10": 1.8, "rev-vdW-DF2": 1.7, "r²SCAN+rVV10 with spin–orbit coupling": 1.56}, "below_the_conduction_band_eV": {"HSE06": 0.08, "screened hybrid": 0.32, "r²SCAN+rVV10": -0.1, "rev-vdW-DF2": -0.1, "r²SCAN+rVV10 with spin–orbit coupling": -0.14}}], "agreement_of_the_methods": "HSE06, r²SCAN+rVV10 and rev-vdW-DF2 agree on the sign of the formation energy from the elements, and span 0.29 eV, or 7% of the largest. HSE06, screened hybrid, r²SCAN+rVV10 and rev-vdW-DF2 agree on its charge at mid-gap, though a level lies close to there. From the vacuum, the 4 functionals' (+1/0) levels span 0.09 eV, or 4% of HSE06's gap. From the vacuum, the 4 functionals' (0/-1) levels span 0.15 eV, or 7% of HSE06's gap. From the vacuum, the 4 functionals' (-1/-2) levels span 0.14 eV, or 7% of HSE06's gap.", "states": [{"charge": 1, "method": "HSE06", "net_spin_μB": 2, "structure": "One Ga lies on a site of W, with 6 Se at 2.55 (×2) and 2.59 (×4) Å and 2 W at 3.40 Å.", "largest_moments_μB": ["W 0.37", "W 0.37", "W 0.36", "W 0.36", "Ga 0.06"], "Bader_charges_e": ["Ga +1.14"], "one_electron_levels_in_the_gap_eV": {"HSE06": ["0.01: up, filled, 67% on W, 30% on Se", "0.09: up, filled, 68% on W, 31% on Se", "0.61: up, empty, 64% on W, 33% on Se", "1.75: up, empty, 73% on W, 27% on Se", "2.08: up, empty, 57% on W, 42% on Se", "0.70: down, empty, 65% on W, 32% on Se", "0.96: down, empty, 65% on W, 33% on Se", "1.04: down, empty, 66% on W, 29% on Se, 5% on Ga"], "r²SCAN+rVV10 with spin–orbit coupling": ["0.16: empty", "0.32: empty", "0.37: empty", "0.51: empty", "1.16: empty", "1.41: empty"]}, "charge_correction_eV": 0.7, "nearest_atoms": ["Ga 0.00 0.00 -0.01", "Se 1.70 -0.98 1.62", "Se 1.70 -0.98 -1.64", "Se 0.02 2.02 -1.63", "Se -1.74 -1.02 -1.64", "Se -1.74 -1.02 1.63", "Se 0.02 2.02 1.63", "W 1.72 -2.93 0.00", "W 3.40 -0.02 0.00", "W -3.43 -0.09 0.00", "W -1.64 3.01 0.00", "W 1.71 2.98 0.00", "W -1.72 -2.96 0.00"], "next_states_found": [{"higher_by_eV": {"HSE06": 0.01}, "net_spin_μB": 0, "structure": "One Ga lies on a site of W, with 6 Se at 2.55 (×2), 2.59 (×3) and 2.60 Å and 2 W at 3.41 Å. Its moments are opposed (a broken-symmetry state), so this isn't a true gap between multiplets."}, {"higher_by_eV": {"HSE06": 0.16}, "net_spin_μB": 0, "structure": "One Ga lies 0.50 Å along the normal and 0.48 Å sideways from a site of W, with 5 Se at 2.41 (×2), 2.56 and 2.58 (×2) Å and 2 W at 2.98 Å. From it, that site's other neighbours are 1 Se at 3.52 Å. The sheet bends by 0.2 Å across the cell."}]}, {"charge": 0, "method": "HSE06", "net_spin_μB": 3, "structure": "One Ga lies on a site of W, with 6 Se at 2.57 Å.", "largest_moments_μB": ["W 0.38", "W 0.38", "W 0.38", "W 0.38", "W 0.38", "W 0.38", "Ga 0.09"], "Bader_charges_e": ["Ga +1.16"], "one_electron_levels_in_the_gap_eV": {"HSE06": ["0.02: up, filled, 66% on W, 30% on Se", "0.19 (×2): up, filled, 66% on W, 33% on Se", "1.76: up, empty, 73% on W, 27% on Se", "1.14 (×3): down, empty, 65% on W, 31% on Se"], "r²SCAN+rVV10 with spin–orbit coupling": ["0.15: filled", "0.46: empty", "0.50: empty", "0.63: empty", "1.21: empty"]}, "nearest_atoms": ["Ga 0.00 0.00 0.00", "Se 1.72 -0.99 1.63", "Se 0.00 1.99 -1.63", "Se 1.73 -1.00 -1.63", "Se -1.72 -1.00 1.63", "Se -1.72 -1.00 -1.63", "Se 0.00 1.99 1.63", "W -1.67 2.97 0.00", "W 1.74 -2.94 0.00", "W -3.41 -0.04 0.00", "W 3.41 -0.03 0.00", "W 1.68 2.97 0.00", "W -1.73 -2.94 0.00"], "next_states_found": [{"higher_by_eV": {"HSE06": 0.04}, "net_spin_μB": 1, "structure": "One Ga lies on a site of W, with 6 Se at 2.57 Å. Its moments are opposed (a broken-symmetry state), so this isn't a true gap between multiplets."}]}, {"charge": -1, "method": "HSE06", "net_spin_μB": 2, "structure": "One Ga lies 0.05 Å sideways from a site of W, with 6 Se at 2.54 (×4) and 2.62 (×2) Å and 4 W at 3.35 (×2) and 3.40 (×2) Å.", "largest_moments_μB": ["W 0.41", "W 0.40", "W 0.37", "W 0.37", "Ga 0.06", "W 0.05", "W 0.05"], "Bader_charges_e": ["Ga +1.17"], "one_electron_levels_in_the_gap_eV": {"HSE06": ["0.19: up, filled, 66% on W, 30% on Se", "0.33: up, filled, 64% on W, 35% on Se", "0.51: up, filled, 65% on W, 32% on Se", "1.88: up, empty, 69% on W, 31% on Se", "0.53: down, filled, 65% on W, 32% on Se", "1.25: down, empty, 67% on W, 28% on Se, 5% on Ga", "1.31: down, empty, 63% on W, 35% on Se"], "r²SCAN+rVV10 with spin–orbit coupling": ["0.14: filled", "0.34 (×2): filled", "0.60: empty", "0.73: empty", "1.32: empty"]}, "charge_correction_eV": 0.77, "nearest_atoms": ["Ga 0.00 0.00 0.00", "Se 1.70 -0.95 1.63", "Se 1.70 -0.95 -1.63", "Se -1.70 -0.95 -1.63", "Se -1.70 -0.95 1.63", "Se 0.00 2.06 -1.62", "Se 0.00 2.06 1.62", "W 1.66 -2.91 0.00", "W -1.66 -2.91 0.00", "W 3.40 -0.01 0.00", "W -3.40 -0.01 0.00", "W -1.67 3.04 0.00", "W 1.66 3.04 0.00"], "next_states_found": [{"higher_by_eV": {"HSE06": 0.03}, "net_spin_μB": 0, "structure": "One Ga lies on a site of W, with 6 Se at 2.54 (×4) and 2.62 (×2) Å and 4 W at 3.35 (×2) and 3.40 (×2) Å. Its moments are opposed (a broken-symmetry state), so this isn't a true gap between multiplets."}, {"higher_by_eV": {"HSE06": 0.29}, "net_spin_μB": 0, "structure": "One Ga lies on a site of W, with 6 Se at 2.50 (×2), 2.58 (×2) and 2.60 (×2) Å and 2 W at 3.37 Å."}]}, {"charge": -2, "method": "HSE06", "net_spin_μB": 1, "structure": "One Ga lies on a site of W, with 6 Se at 2.51 (×2) and 2.58 (×4) Å and 2 W at 3.37 Å.", "largest_moments_μB": ["W 0.40", "W 0.40", "W 0.06", "W -0.06", "W -0.06"], "Bader_charges_e": ["Ga +1.18"], "one_electron_levels_in_the_gap_eV": {"HSE06": ["0.40: up, filled, 65% on W, 32% on Se", "0.64: up, filled, 64% on W, 33% on Se", "0.68: up, filled, 65% on W, 32% on Se", "2.03: up, empty, 63% on W, 36% on Se", "0.67 (×2): down, filled, 65% on W, 32% on Se", "1.42: down, empty, 64% on W, 33% on Se"], "r²SCAN+rVV10 with spin–orbit coupling": ["0.21: filled", "0.39 (×2): filled", "0.48: filled", "0.52: filled", "0.79: empty"]}, "charge_correction_eV": 3.04, "nearest_atoms": ["Ga 0.00 0.00 0.00", "Se 1.66 -0.96 1.62", "Se 1.66 -0.96 -1.62", "Se -0.01 2.01 -1.62", "Se -1.74 -1.00 1.62", "Se -0.01 2.01 1.62", "Se -1.74 -1.00 -1.62", "W 3.37 0.03 0.00", "W 1.66 -2.93 0.00", "W 1.70 2.96 0.00", "W -1.71 -2.95 0.00", "W -1.66 3.01 0.00", "W -3.44 -0.07 0.00"]}], "lowest_neutral_shapes_of_the_search": [{"method": "r²SCAN+rVV10, roughly, in the small cell", "above_the_lowest_eV": 0.0, "net_spin_μB": 3, "structure": "One Ga lies on a site of W, with 6 Se at 2.57 (×4) and 2.58 (×2) Å and 3 W at 3.40 Å."}, {"method": "r²SCAN+rVV10, roughly, in the small cell", "above_the_lowest_eV": 0.13, "net_spin_μB": 1, "structure": "One Ga lies 0.44 Å along the normal and 0.42 Å sideways from a site of W, with 5 Se at 2.41 (×2), 2.51 (×2) and 2.60 Å and 2 W at 3.02 and 3.06 Å. From it, that site's other neighbours are 1 Se at 3.40 Å."}], "run_times": ["r²SCAN+rVV10 single point in our DFT code (48 atoms): 18 s on 4 vCPUs (AMD EPYC).", "r²SCAN+rVV10 rough relaxations of the search, up to eight in turn, in our DFT code, 20 runs (48 atoms): 67 to 3,653 s each on 4 vCPUs (AMD EPYC, Intel Xeon).", "relaxations with a learned potential, and not DFT (48 atoms): 11 s on one shared H100.", "relaxations with the learned potential PET-MAD, and not DFT (48 atoms): 76 s on 16 vCPUs (Intel Xeon).", "r²SCAN+rVV10 single point in our DFT code, 6 runs (108 atoms): 36 to 170 s each on 16 vCPUs (AMD EPYC, Intel Xeon).", "r²SCAN+rVV10 relaxation in our DFT code, 12 runs (108 atoms): 109 to 764 s each on 16 vCPUs (AMD EPYC, Intel Xeon, Intel Xeon 6975P-C, Intel Xeon Platinum 8375C, Intel Xeon Platinum 8488C).", "HSE06 single point in our DFT code (108 atoms): 14 s on one H200.", "HSE06 relaxation in our DFT code, 9 runs (108 atoms): 388 to 745 s each on 16 vCPUs (AMD EPYC, AMD EPYC 9755, Intel Xeon).", "HSE06 relaxation in our DFT code (108 atoms): 25 s on one H100.", "HSE06 search for a lower electronic state in our DFT code, 4 runs (108 atoms): 43 to 63 s each on one H100.", "r²SCAN+rVV10 search for a lower electronic state in our DFT code, 6 runs (108 atoms): 330 to 1,908 s each on 16 vCPUs (AMD EPYC, Intel Xeon).", "screened hybrid single point in our DFT code (108 atoms): 24 s on one H100.", "screened hybrid single point with a search for a lower electronic state in our DFT code, 4 runs (108 atoms): 107 to 128 s each on one H100.", "rev-vdW-DF2 single point in our DFT code (108 atoms): 27 s on 16 vCPUs (AMD EPYC).", "rev-vdW-DF2 relaxation with a search for a lower electronic state in our DFT code, 4 runs (108 atoms): 185 to 439 s each on 16 vCPUs (AMD EPYC, Intel Xeon).", "r²SCAN+rVV10 spin–orbit single point in our DFT code (108 atoms): 14 s on one H100.", "r²SCAN+rVV10 spin–orbit single point with a search for a lower electronic state in our DFT code, 4 runs (108 atoms): 52 to 86 s each on one H100."]}